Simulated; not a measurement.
{"property": "adsorption energy", "adsorbate": "Cl", "adsorbate_name": "chlorine atom", "adsorbate_formula": "Cl", "surface": "bare Co(0001)", "series": ["Adsorption of single atoms on bare Co(0001), changing the element", "Adsorption of Cl on the close-packed faces of bare metals, changing the metal", "Adsorption of Cl on the metals, nitrides and oxides that meet in selective deposition, changing the surface"], "definition": "The energy of the slab with one adsorbate, less those of the relaxed clean slab and the free adsorbate, so that a negative one means binding. It has no zero-point, thermal or spin–orbit term.", "method": "Plane-wave PAW DFT, with a dipole correction and Gaussian smearing of 0.2 eV, extrapolated to none. r²SCAN+rVV10 relaxed the slabs at a cutoff of 570 eV with a shifted 2×2 mesh, and their energies are single points with a shifted 3×3 mesh. rev-vdW-DF2, vdW-DF2 and RPBE each relaxed the lowest structure and its references again, with no search of its own (so a looser form may be lower in it) and with the slab scaled to its own lattice, at 510 eV (570 for vdW-DF2). The free adsorbate is in a box, at Γ with 0.01 eV of smearing. The DFT code's cutoffs are the middle of a smooth edge, and its single points have its search for lower electronic states. Its runs with the adsorbate are spin-polarised, with a free moment.", "slab": "The slab was cut from the bulk crystal, with 4 atomic layers. The lowest 2 are held at the bulk's places. Its cell has 64 Co, and one adsorbate on one side, which is 1.19 per nm².", "search": "The learned potential PET-MAD with D3 and another learned potential proposed poses from 128 starts and 16 further moves. DFT took a few steps in 4 trials, and went on to relax 3. The search didn't look for reactions with the surface or for sites beneath it, which may lie lower. Starts were put in contact, so a barrier may lie between the gas and a structure here.", "known_errors": "Against 21 measured energies of atoms, CH₃, CO and NO on late transition metals, most at a higher coverage than ours, r²SCAN+rVV10 failed our check. It missed them by 0.55 eV on average (23% of their mean), always binding too strongly, and changes between like cases by 0.14 eV (38%). The other methods' errors in the energies were 20% in rev-vdW-DF2, 8% in vdW-DF2 and 8% in RPBE. For CO and NO alone r²SCAN+rVV10's error was 51%, and it put CO on another site on 4 of 5 metals where it is measured on top. None of those adsorbates had Cl. Against the RPA on its own structures, on Cu, Ru, Mo and TiN, r²SCAN+rVV10 bound molecules more strongly by 0.42 eV on average (44%, in 38 cases), and atoms and radicals by 0.45 eV (12%, in 17). rev-vdW-DF2 did so by 21% and 13%. In 70 random cases, two searches that were at least as thorough as this one differed by over 0.05 eV in five (by up to 1.2 eV, or about 50%), and in a sixth only one of them found a minimum with the molecule whole. So a lower structure is missed in a few per cent or more. In 25 cases, 1.3 to 2 times the area moved the energy by 0.02 eV on average (1%), and 0.19 at most. On ten metallic faces two more held layers moved CO's and O's energies by 0.06 eV on average (2%), and by 0.13 at most.", "adsorption_energy_eV": {"r²SCAN+rVV10": -4.0, "rev-vdW-DF2": -3.78, "vdW-DF2": -3.19, "RPBE": -3.25}, "the_same_from_half_of_Cl2_eV": {"r²SCAN+rVV10": -2.69, "rev-vdW-DF2": -2.36, "vdW-DF2": -2.05, "RPBE": -1.96}, "in_r²SCAN+rVV10": {"geometry": {"about": "A bond here is a distance within 0.4 Å of the sum of two covalent radii, or 0.3 Å with H.", "binding": "It is bonded to 3 Co of the surface, in a hollow with an atom of the next layer beneath it.", "bonds_to_the_surface": {"adsorbate Cl to surface Co": {"ang": [2.33, 2.33, 2.33], "bond_index_ICOBI": [0.23, 0.23, 0.23]}}, "height_of_its_lowest_Cl_over_the_outermost_Co_ang": 1.87, "largest_move_in_the_slab_but_for_H_ang": {"Co": 0.09}, "shortest_distance_to_its_periodic_images_ang": 9.85}, "parts_of_the_energy_eV": {"straining_the_slab": 0.09, "joining_the_two_in_those_shapes": -4.09}, "rVV10's_term_within_the_whole_eV": -0.18, "bader_charges_e": {"net_on_the_adsorbate's_atoms": -0.56, "at_its_closest_bonds_before_and_after": {"surface Co": [-0.02, 0.13]}}, "work_function_clean_and_covered_eV": [5.11, 5.07], "d_band_centre_of_the_clean_site_from_the_fermi_level_eV": {"Co": -1.68}, "moments_muB": {"free_adsorbate": 1.0, "clean_slab": 114.54, "slab_with_the_adsorbate": 114.82, "of_which_on_the_adsorbate_by_hirshfeld": 0.09, "sum_of_the_slab's_atoms'_sizes_clean_and_covered": [114.6, 114.8]}, "vibrations": {"about": "Harmonic and unscaled. The slab is fixed but for atoms bonded to the adsorbate (unless 6.5 or more times as heavy as their partner), so some modes are partly the slab's. The zero-point change is with all of it fixed. The adsorbed list has only modes with over 12% of their kinetic energy on the adsorbate. Modes against the surface are rough, and those under 100 cm⁻¹ aren't listed.", "adsorbed_per_cm": [309], "change_of_zero_point_energy_on_adsorption_eV": 0.03}, "other_relaxed_structures": [{"binding": "It is bonded to 3 Co of the surface, in a hollow with no atom of the next layer beneath it.", "closest_bonds": ["adsorbate Cl to surface Co, 2.32 Å", "adsorbate Cl to surface Co, 2.32 Å"], "energy_from_the_same_zero_eV": -3.9}], "structure": {"about": "In Å, from the slab's nearest atom, with z along the outward normal.", "cell_ang": [[9.853, 0.0, 0.0], [-4.927, 8.533, 0.0], [0.0, 0.0, 23.0]], "adsorbate": ["Cl -1.27 0.74 1.80"], "nearest_atoms_of_the_slab": ["Co 0.00 0.00 0.00", "Co -1.28 2.21 0.00", "Co -2.55 0.00 0.00", "Co 1.21 2.17 -0.09", "Co -3.76 2.17 -0.09", "Co -1.27 -2.13 -0.08", "Co -1.28 0.74 -1.95", "Co -0.04 4.30 -0.09", "Co -2.51 4.30 -0.09", "Co 2.43 0.02 -0.09"]}}, "as_the_other_functionals_relaxed_it": {"rev-vdW-DF2": {"lattice_longer_by_percent": 0.4, "bond_from_its_Cl_to_Co_ang": 2.33}, "vdW-DF2": {"lattice_longer_by_percent": 3.6, "bond_from_its_Cl_to_Co_ang": 2.44}, "RPBE": {"lattice_longer_by_percent": 2.0, "bond_from_its_Cl_to_Co_ang": 2.38}}, "orbital_levels_from_the_vacuum_eV": {"about": "An empty level within 1.2 eV of the vacuum is left out.", "r²SCAN+rVV10": {"free_adsorbate": {"highest_filled": -8.41, "lowest_empty": -7.13}}}, "runs_below": "They are those on the slab with its adsorbate, and any that ran out of memory. The references' had like inputs, and are left out with their warnings. The first steps were stopped after six on purpose, which the DFT code can call a failure.", "run_times": ["relaxations with a learned potential, and not DFT, 2 runs (65 atoms): 1 to 3 s each on one shared H100.", "anneals by molecular dynamics, and relaxations with a learned potential, and not DFT (65 atoms): 21 s on one shared H100.", "search for poses with the learned potential PET-MAD-S 1.6.0 and D3 (65 atoms): 272 s on 16 vCPUs (AMD EPYC).", "r²SCAN+rVV10 first steps from several poses in the DFT code (65 atoms): 672 s on 8 vCPUs (AMD EPYC).", "r²SCAN+rVV10 relaxation, 2 runs (65 atoms): 148 to 165 s each on 8 vCPUs (AMD EPYC).", "r²SCAN+rVV10 forces at displaced structures, for vibrations, in the DFT code (65 atoms): 2,179 s on 8 vCPUs (AMD EPYC).", "r²SCAN+rVV10 single point, 2 runs (65 atoms): 233 to 511 s each on 16 vCPUs (AMD EPYC).", "rev-vdW-DF2 relaxation (65 atoms): 81 s on 8 vCPUs (AMD EPYC).", "rev-vdW-DF2 single point (65 atoms): 104 s on 16 vCPUs (AMD EPYC).", "vdW-DF2 relaxation (65 atoms): 136 s on 8 vCPUs (AMD EPYC).", "vdW-DF2 single point (65 atoms): 136 s on 16 vCPUs (AMD EPYC).", "RPBE relaxation (65 atoms): 148 s on 8 vCPUs (AMD EPYC).", "RPBE single point (65 atoms): 105 s on 16 vCPUs (AMD EPYC)."]}